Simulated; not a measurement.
{"formula": "CrO2", "space_group": "P4_2/mnm", "property": "sound speeds, the Debye temperature, and rough estimates of the thermal conductivity", "method": {"name": "Christoffel's equation for sound, starting from the crystal as relaxed in SCAN", "program": "VASP 6.6.1", "run_in": "SCAN", "by_quantity": ["Debye temperature, longitudinal speed of sound, transverse speed of sound: SCAN, from the elastic constants"], "in_general": "The elastic constants, from strained cells in the ground state's own method, give the speeds and the Debye temperature. Cahill's model gives the conductivity of a glass, and Slack's formula a rough one for the crystal, with no scattering calculated and the anharmonicity guessed from Poisson's ratio. In our test on 51 measured crystals, with r²SCAN's elastic constants, Slack's was typically off by a factor of 2.6, either way. The ground state's own program gives the stresses. Our own scripts fit the elastic constants to them, and apply the published formulas.", "caveats": ["The ground state's runs didn't search the filling of the open d or f shell, so a state of lower energy, perhaps with a gap, may have been missed."]}, "structure": {"cell": {"a": 4.398, "c": 2.909}, "sites": [["Cr", "2a", 0, 0, 0], ["O", "4f", 0.3025, 0.3025, 0]], "relaxed_in": "SCAN", "starting_structure": "a measured one from the Crystallography Open Database"}, "values": {"longitudinal_sound_speed_of_a_polycrystal_in_km/s": 9.17, "shear_sound_speed_of_a_polycrystal_in_km/s": 4.94, "Debye_mean_of_the_sound_speeds_in_km/s": 5.4, "highest_sound_speed_in_any_direction_in_km/s": 10.27, "lowest_sound_speed_in_any_direction_in_km/s": 2.83, "acoustic_impedance_of_a_polycrystal_in_MRayl": 45.5, "Debye_temperature_from_the_elastic_constants_in_K": 762, "least_lattice_thermal_conductivity_at_300_K_by_Cahill's_model_in_W/(m_K)": 1.61, "lattice_thermal_conductivity_at_300_K_by_Slack's_formula_in_W/(m_K)": null}, "notes_on_the_results": {"notes": ["Sound, from the elastic constants by VASP's SCAN: in a polycrystal 9.17 km/s lengthwise and 4.94 in shear, from a bulk modulus of 256 GPa, a shear modulus of 121 GPa and a density of 4.96 g/cm³. Its acoustic impedance is 45.5 MRayl.", "The three waves' speeds in km/s are 8.00, 7.04 and 5.31 along a; 10.20, 5.31 and 5.31 along c. Over all directions they range from 2.83 to 10.27.", "Debye temperature: 762 K, from a mean speed of 5.40 km/s, which is over the single crystal's directions and weights the slowest waves most.", "Cahill's model gives 1.61 W/(m K) at 300 K for the conductivity that its lattice would have as a glass, which is roughly the least that it could have.", "In SCAN it is a metal, whose electrons carry and scatter heat, so Slack's estimate is left out."]}, "run_times": {"this_calculation": ["The learned potential PET-OMat, finite-difference Hessian to precondition DFT's relaxation, 5 runs (6 atoms): 9 to 11 s each on 4 vCPUs (AMD EPYC), summing to 50 s.", "VASP, SCAN relaxation in a fixed cell for the elastic constants, 5 runs (6 atoms, 5,888 k-points, spin-polarised): from 12 min (2 steps) to 98 min (5 steps) on 32 vCPUs, summing to 4.4 h.", "Together these used 140 vCPU-hours."]}}